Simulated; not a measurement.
{"title": "Ligand's removal by a reducing agent's fragment, on bare W(110): first BF₃ dissociates at its bond to F; and in this step the two parts join again and leave", "sort": "ligand's removal by a reducing agent's fragment", "process": "Steps of this sort occur in the reducing step of a metal's deposition. These molecules and this surface are one of many combinations that were calculated for comparison, and need not be a working process.", "equation": "F* + BF₂* → BF₃", "notation": "A star marks what is bound to the surface.", "surface": "bare W(110), carrying the product of BF₃ → BF₂* + F*. Its B atom is bonded to two W of the face's own", "molecules": ["BF₃, boron trifluoride"], "series": [{"series": "on several surfaces: first BF₃ dissociates at its bond to F; and in this step the two parts join again and leave", "what_changes": "the surface", "here": "bare W(110)"}], "method": {"slab": "The slab was cut from the bulk crystal, with 4 atomic layers. The lowest 2 are held at the bulk's places. The cell has r²SCAN+rVV10's own lattice constants. For this record DFT relaxed all but the 32 held atoms of the slab's 68 (W₆₄BF₃), in a periodic cell of 10.95 by 10.95 Å at 109° (1.13 nm²) that is 22.5 Å high.", "dft": "Plane-wave PAW DFT in our DFT code, with a cutoff of 570 eV (around which the plane waves fade out), a 3×3 mesh of k-points centred on Γ, Gaussian smearing of 0.2 eV and a dipole correction. Each gas is one molecule in a box, at the same cutoff. Structures were converged on r²SCAN+rVV10's own forces, to 0.03 eV/Å unless a doubt says otherwise, by our optimiser, in which a learned potential only chooses the next point. Each energy is then a single point with a search for lower electronic states, magnetic ones included. The values in rev-vdW-DF2 and RPBE are such single points on r²SCAN+rVV10's structures, and not those methods' own minima or saddles. RPBE has no dispersion term, so can put a state that dispersion binds, as it does a large adsorbed molecule, far too high.", "search": "Paths were searched with the potential PET-MAD (PET-MAD-S 1.6, learned from r²SCAN without spin), with D3(BJ) added. From 1 choice of reacting atoms it relaxed 190 poses with the bonds half made, tried to climb from 2 of them to saddles, and drove the bonds from 20 other starts, and found 21 paths, repeats included. A second learned potential made 116 further searches for saddles. The path that is given began as the second potential's proposal. 3 of the lowest paths were then tried in DFT. The record gives one that runs downhill from the gas if there is one, and otherwise the lowest, preferring those without side reactions. Each saddle has a negative curvature in DFT, and was followed down on both sides. A lower path, or another reaction altogether, may exist.", "zero_point_terms": "They are harmonic, from the vibrations of 8 atoms at and around the reacting bonds, with all the others held. Each is for r²SCAN+rVV10's own states, and needn't suit a method whose value is between others.", "warnings": "The optimiser's points go through the program's interface for dynamics, which can warn of a trajectory's energy whenever the search jumps to an unrelated structure. A real change of electronic state at a given structure shows against its single point, and is then listed as a doubt."}, "known_errors": ["This sort of step hasn't been checked against measurements. Where 17 of our saddles' energies from the gas were set against experiments, mostly for small molecules on silicon and metals, r²SCAN+rVV10 was off by 0.38 eV on average (70% of their mean size), and too low in 16. On the same structures the error was 0.30 eV (55%) in rev-vdW-DF2, 0.28 eV (51%) in RPBE.", "In 97 random steps of this kind, searched with one potential, a second search with twice the tries found a path more than 0.1 eV lower, or one with no barrier, in 16, where barriers averaged 0.9 eV. Three slower ones hadn't ended, and neither search can find a mechanism that wasn't among its routes.", "On our structures, mostly of non-metals, VASP's single points repeated 133 of r²SCAN+rVV10's barriers to 0.008 eV on average (1% of their mean size), and 159 reaction energies to 0.012 eV (1%). A finer k-mesh moved such values by under 0.01 eV on average (under 1%), and by 0.17 eV at most.", "Energies are electronic ones, extrapolated to no smearing, with no zero-point, thermal or entropy terms and no spin–orbit coupling. They hold for this slab and coverage, and the slab's size wasn't varied for this case."], "doubts": ["Some of these results are doubtful; see the notes after them."], "reacting_bonds": {"site_and_mechanism": "from neighbouring sites", "bonds_to_form": ["B65–F67"], "bonds_free_to_break_or_stay": ["B65–W51", "B65–W63", "F67–W52", "F67–W64", "F66–W63"]}, "outcome": "One saddle was found on the path. The path's largest rise is from the path's end to the products apart.", "values": [{"quantity": "barrier", "definition": "The energy of the saddle less that of the surface before the step. The path itself starts 0.19 eV above the latter, and no barrier between those two was calculated.", "eV": {"r²SCAN+rVV10": 0.28, "rev-vdW-DF2": 0.22, "RPBE": 0.17}, "agreement": "The slab's 2 methods with dispersion span 0.06 eV, or 21% of r²SCAN+rVV10's value.", "zero_point_term_to_add_eV": {"r²SCAN+rVV10": -0.01}}, {"quantity": "reverse barrier", "definition": "The energy of the saddle less that of the path's end.", "eV": {"r²SCAN+rVV10": 0.39, "rev-vdW-DF2": 0.32, "RPBE": 0.24}, "agreement": "The slab's 2 methods with dispersion span 0.07 eV, or 18% of r²SCAN+rVV10's value.", "zero_point_term_to_add_eV": {"r²SCAN+rVV10": -0.04}}, {"quantity": "largest rise", "definition": "Each method's own largest rise from one state to a later one, between the reactants and the products, among the states that it calculated. In r²SCAN+rVV10 it's from the path's end to the products apart.", "eV": {"r²SCAN+rVV10": 0.92, "rev-vdW-DF2": 0.61, "RPBE": 0.17}, "agreement": "The slab's 2 methods with dispersion span 0.31 eV, or 34% of r²SCAN+rVV10's value.", "zero_point_term_to_add_eV": {"r²SCAN+rVV10": 0.02}}, {"quantity": "reaction energy", "definition": "The energy of the products apart less that of the surface before the step. It's negative where the step releases energy. The surface after was relaxed from this path's end, and may not be in its lowest form.", "eV": {"r²SCAN+rVV10": 0.8, "rev-vdW-DF2": 0.51, "RPBE": -0.2}, "agreement": "The slab's 2 methods with dispersion agree on the sign, and span 0.29 eV, or 36% of r²SCAN+rVV10's value. RPBE, without dispersion, has the opposite sign to r²SCAN+rVV10.", "zero_point_term_to_add_eV": {"r²SCAN+rVV10": 0.05}}, {"quantity": "reaction energy before anything leaves", "definition": "The energy of the path's end less that of the surface before the step.", "eV": {"r²SCAN+rVV10": -0.11, "rev-vdW-DF2": -0.1, "RPBE": -0.07}, "agreement": "The slab's 2 methods with dispersion agree on the sign, and span 0.01 eV, or 9% of r²SCAN+rVV10's value. RPBE, without dispersion, has the same sign as r²SCAN+rVV10.", "zero_point_term_to_add_eV": {"r²SCAN+rVV10": 0.03}}, {"quantity": "desorption energy of what leaves", "definition": "The energy of the products apart less that of the path's end. It includes the surface's relaxation afterwards, and no barrier to it was searched for.", "eV": {"r²SCAN+rVV10": 0.92, "rev-vdW-DF2": 0.61, "RPBE": -0.14}, "agreement": "The slab's 2 methods with dispersion agree on the sign, and span 0.31 eV, or 34% of r²SCAN+rVV10's value. RPBE, without dispersion, has the opposite sign to r²SCAN+rVV10.", "zero_point_term_to_add_eV": {"r²SCAN+rVV10": 0.02}}], "rate_constants": {"about": "log₁₀ of rates in s⁻¹ over one saddle at one site, by harmonic transition-state theory. Each takes its method's energies, and r²SCAN+rVV10's quantum vibrations of the atoms that the zero-point terms cover, with those under 50 cm⁻¹ raised to that. The spread is that of the methods with dispersion. It isn't the whole error, since tunnelling, other paths, anharmonic motion and the other atoms' entropy are left out. None is given where a barrier is too low for the theory, or from a molecule that the method binds by under 3kT. They haven't been checked against measurements, and aren't rates of growth or etching.", "tables": [{"of": "From the surface before the step over the saddle. The products lie above this saddle, so the whole step can be far slower.", "rates": [{"celsius": 100, "log10_per_second": {"r²SCAN+rVV10": 8.8, "rev-vdW-DF2": 9.6, "RPBE": 10.3}, "spread_in_decades": 0.8}, {"celsius": 200, "log10_per_second": {"r²SCAN+rVV10": 9.6, "rev-vdW-DF2": 10.2, "RPBE": 10.7}, "spread_in_decades": 0.6}, {"celsius": 300, "log10_per_second": {"r²SCAN+rVV10": 10.1, "rev-vdW-DF2": 10.6, "RPBE": 11.1}, "spread_in_decades": 0.5}, {"celsius": 400, "log10_per_second": {"r²SCAN+rVV10": 10.5, "rev-vdW-DF2": 10.9, "RPBE": 11.3}, "spread_in_decades": 0.4}]}, {"of": "Backwards from the path's end over the saddle. The molecule can desorb instead, so this doesn't rank gases by how readily they react.", "rates": [{"celsius": 100, "log10_per_second": {"r²SCAN+rVV10": 8.2, "rev-vdW-DF2": 9.3, "RPBE": null}, "spread_in_decades": 1.1}, {"celsius": 200, "log10_per_second": {"r²SCAN+rVV10": 9.3, "rev-vdW-DF2": 10.1, "RPBE": null}, "spread_in_decades": 0.8}, {"celsius": 300, "log10_per_second": {"r²SCAN+rVV10": 10.0, "rev-vdW-DF2": 10.7, "RPBE": null}, "spread_in_decades": 0.7}, {"celsius": 400, "log10_per_second": {"r²SCAN+rVV10": 10.6, "rev-vdW-DF2": 11.1, "RPBE": null}, "spread_in_decades": 0.5}]}]}, "notes": ["A separate search over sites and conformers found no product of this equation alone that lies more than 0.05 eV below this path's."], "states": {"about": "All of these are r²SCAN+rVV10's, unless a key names another method. An atom's number is its place in the cell, and a bonded neighbour is any atom within about 1.3 times the sum of the covalent radii, which at a saddle can be a mere contact. Energies count from the surface before the step, with any arriving gas far away. An imaginary wavenumber is from DFT's curvature along a direction that the optimiser's model gave, so its size is a lower limit. Stiff vibrations are the harmonic ones above 1300 cm⁻¹, of the atoms around the reacting bonds alone. Where a molecule has no bound empty level, its LUMO is a state of its box. A d band's centre is taken from 10 eV below the Fermi level to 5 eV above. The dipole is the whole cell's, and is positive where its positive end is on top.", "in_order": [{"state": "the surface before the step", "is": "a minimum", "energy_eV": 0.0, "lengths_Å": {"B65–F67": 2.83, "B65–W51": 2.26, "B65–W63": 2.62, "F67–W52": 2.12, "F67–W64": 2.14, "F66–W63": 2.28}, "bonded_neighbours_Å": {"W51": "B65 2.26, 10 W at 2.71 to 3.17", "W52": "F67 2.12, 10 W at 2.69 to 3.24", "W63": "F66 2.28, 10 W at 2.68 to 3.24", "W64": "F67 2.14, 10 W at 2.69 to 3.20", "B65": "F68 1.32, F66 1.40, W51 2.26", "F66": "B65 1.40, W63 2.28", "F67": "W52 2.12, W64 2.14"}, "bader_charges_e": {"W51": 0.14, "W52": 0.27, "W63": 0.2, "W64": 0.23, "B65": 1.23, "F66": -0.86, "F67": -0.73}, "work_function_eV": 5.16, "d_band_centres_from_the_fermi_level_eV": {"W51": -0.4, "W52": -0.3, "W63": -0.33, "W64": -0.26}, "dipole_e_Å": -0.05}, {"state": "the path's start", "is": "a minimum", "energy_eV": 0.19, "lengths_Å": {"B65–F67": 2.63, "B65–W51": 2.27, "B65–W63": 2.6, "F67–W52": 1.91, "F67–W64": 3.29, "F66–W63": 2.32}}, {"state": "the saddle", "is": "a saddle", "energy_eV": 0.28, "lengths_Å": {"B65–F67": 2.0, "B65–W51": 2.34, "B65–W63": 2.59, "F67–W52": 1.98, "F67–W64": 3.28, "F66–W63": 2.31}, "angles_deg": {"W51–B65–F67": 106, "W63–B65–F67": 102, "W52–F67–B65": 90, "W64–F67–B65": 92}, "imaginary_wavenumber_per_cm": 264, "bonded_neighbours_Å": {"W51": "B65 2.34, 10 W at 2.69 to 3.18", "W52": "F67 1.98, 10 W at 2.73 to 3.21, B65 2.80", "W63": "F66 2.31, 10 W at 2.72 to 3.21", "W64": "10 W at 2.65 to 3.18", "B65": "F68 1.32, F66 1.40, W51 2.34, W52 2.80", "F66": "B65 1.40, W63 2.31", "F67": "W52 1.98"}, "bader_charges_e": {"W51": 0.13, "W52": 0.45, "W63": 0.2, "W64": -0.01, "B65": 1.36, "F66": -0.86, "F67": -0.71}, "work_function_eV": 5.25, "dipole_e_Å": -0.11}, {"state": "the path's end", "is": "a minimum", "energy_eV": -0.11, "lengths_Å": {"B65–F67": 1.41, "B65–W51": 2.45, "B65–W63": 2.57, "F67–W52": 2.32, "F67–W64": 3.51, "F66–W63": 2.32}, "bonded_neighbours_Å": {"W51": "F68 2.43, B65 2.45, 10 W at 2.69 to 3.18", "W52": "F67 2.32, 10 W at 2.72 to 3.18", "W63": "F66 2.32, 10 W at 2.72 to 3.18", "W64": "10 W at 2.65 to 3.17", "B65": "F68 1.39, F67 1.41, F66 1.41, W51 2.45", "F66": "B65 1.41, W63 2.32", "F67": "B65 1.41, W52 2.32"}, "bader_charges_e": {"W51": 0.2, "W52": 0.21, "W63": 0.21, "W64": -0.02, "B65": 1.69, "F66": -0.85, "F67": -0.85}, "work_function_eV": 5.03, "dipole_e_Å": 0.03, "other_bonds_since_the_reactants": "W51–F68 formed"}, {"state": "the surface after the step", "is": "a minimum", "bonded_neighbours_Å": {"W51": "10 W at 2.68 to 3.16", "W52": "10 W at 2.68 to 3.16", "W63": "10 W at 2.68 to 3.16", "W64": "10 W at 2.68 to 3.16"}, "bader_charges_e": {"W51": -0.06, "W52": -0.06, "W63": -0.06, "W64": -0.06}, "work_function_eV": 4.99, "dipole_e_Å": 0.06}, {"state": "the leaving gas", "is": "a molecule of BF₃", "lengths_Å": {"B65–F67": 1.31}, "stiff_vibrations_per_cm": [1461, 1462], "bonded_neighbours_Å": {"B65": "F68 1.31, F67 1.31, F66 1.31", "F66": "B65 1.31", "F67": "B65 1.31"}, "bader_charges_e": {"B65": 2.51, "F66": -0.84, "F67": -0.84}, "homo_lumo_gap_eV": {"r²SCAN+rVV10": 10.2}}]}, "structures": {"about": "Positions in Å of the reacting groups and the atoms that hold them, with the vacuum along +z. The slab is periodic in its plane, so two bonded atoms may be printed a cell apart. The minima and saddles are r²SCAN+rVV10's.", "the path's start": "W51 5.44 -0.01 12.67; W52 4.58 2.60 12.87; W63 2.71 0.00 12.69; W64 1.80 2.60 12.61; B65 4.38 0.11 14.68; F66 3.02 0.14 14.98; F67 4.29 2.74 14.75; F68 5.12 0.06 15.76", "the saddle": "W51 5.45 0.00 12.66; W52 4.58 2.60 12.81; W63 2.72 -0.01 12.70; W64 1.79 2.60 12.61; B65 4.34 0.51 14.66; F66 2.98 0.35 14.96; F67 4.26 2.50 14.76; F68 5.12 0.32 15.71", "the path's end": "W51 5.49 -0.01 12.66; W52 4.56 2.60 12.70; W63 2.72 0.00 12.70; W64 1.79 2.61 12.61; B65 4.25 0.87 14.58; F66 3.01 0.32 14.98; F67 4.35 2.22 14.98; F68 5.31 0.12 15.08"}, "notes_on_the_results": {"doubts": ["At the path's end the leaving molecule's central atom is still bonded to the metal. Its release may have a saddle of its own, which wasn't sought, so the largest rise may be too low."]}, "run_times": ["search for the lowest product with the learned potential PET-MAD and D3(BJ), 2 runs (68 atoms): 85 to 154 s each on 16 vCPUs (AMD EPYC, Intel Xeon).", "first guesses at the step's saddles with the learned potential PET-MAD and D3(BJ), 2 runs (68 atoms): 120 to 152 s each on 16 vCPUs (AMD EPYC, Intel Xeon).", "relaxations with a learned potential, and not DFT, 2 runs (64 to 68 atoms): 3 to 35 s each on one shared H100.", "checks of the proposed structures with the learned potential PET-MAD and D3(BJ), 3 runs (68 atoms): 18 to 72 s each on 8 vCPUs (AMD EPYC).", "r²SCAN+rVV10 relaxation in our DFT code, with the learned potential PET-MAD choosing the steps, 9 runs (64 to 68 atoms): 125 to 388 s each on 16 vCPUs (AMD EPYC, Intel Xeon, Intel Xeon 6975P-C).", "r²SCAN+rVV10 single point in our DFT code, with a search for lower electronic states, 12 runs (64 to 68 atoms): 567 to 1,873 s each on 16 vCPUs (AMD EPYC, AMD EPYC 9R45, Intel Xeon).", "r²SCAN+rVV10 relaxation of a molecule in our DFT code, with the learned potential PET-MAD choosing the steps, 2 runs (4 atoms): 33 to 56 s each on 8 vCPUs (Intel Xeon).", "r²SCAN+rVV10 single point of a molecule in our DFT code, with a search for lower electronic states, 2 runs (4 atoms): 23 to 36 s each on 8 vCPUs (AMD EPYC, Intel Xeon).", "search for the step's paths with the learned potential PET-MAD and D3(BJ) (68 atoms): 861 s on 16 vCPUs (Intel Xeon).", "searches for saddles and their ends with a learned potential, and not DFT, 3 runs (68 atoms): 3 to 40 s each on one shared H100.", "turning groups about their bonds, with no energies: 2 s on 4 vCPUs (AMD EPYC).", "r²SCAN+rVV10 search for saddles and their ends in our DFT code, with the learned potential PET-MAD choosing the steps (68 atoms): 2,116 s on 16 vCPUs (Intel Xeon).", "rev-vdW-DF2 single point of a molecule in our DFT code, with a search for lower electronic states (4 atoms): 36 s on 8 vCPUs (Intel Xeon).", "RPBE single point of a molecule in our DFT code, with a search for lower electronic states (4 atoms): 20 s on 8 vCPUs (Intel Xeon).", "rev-vdW-DF2 single point in our DFT code, with a search for lower electronic states (68 atoms): 314 s on 16 vCPUs (AMD EPYC).", "RPBE single point in our DFT code, with a search for lower electronic states (68 atoms): 267 s on 16 vCPUs (AMD EPYC).", "rev-vdW-DF2 single points on 3 structures in our DFT code, with a search for lower electronic states (68 atoms): 1,054 s on 16 vCPUs (AMD EPYC).", "RPBE single points on 3 structures in our DFT code, with a search for lower electronic states (68 atoms): 1,446 s on 16 vCPUs (Intel Xeon).", "r²SCAN+rVV10 force constants by finite differences in our DFT code, 4 runs (64 to 68 atoms): 660 to 3,281 s each on 16 vCPUs (AMD EPYC, Intel Xeon).", "r²SCAN+rVV10 force constants by finite differences in our DFT code (4 atoms): 68 s on 8 vCPUs (AMD EPYC)."]}